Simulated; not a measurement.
{"formula": "InNbO4", "space_group": "P2/c", "property": "relaxed structure and ground state", "method": {"name": "r²SCAN0", "program": "dft", "in_general": "The crystal is relaxed with density functional theory in a plane-wave PAW code, using r²SCAN0, a hybrid of r²SCAN with a quarter of exact exchange, with spin. DFT starts from a learned potential's guess (PET-MAD or PET-OMat) where that lies near the starting structure, and from the starting structure too where the guess goes far. A few collinear magnetic orders are tried wherever a moment survives, and the relaxation keeps the starting symmetry unless such an order lowers it. All this is at 0 K, for perfectly ordered crystals, without zero-point energy, spin–orbit coupling, a Hubbard U or long-range dispersion forces. Here r²SCAN relaxes each crystal first and searches its magnetic orders. r²SCAN0 then relaxes it again on a coarser k-mesh, and its energy is corrected to the usual mesh by the change that r²SCAN shows between the two. In HSE06, where we tested it, that leaves an error of about 2 meV per atom in an insulator, and up to 20 in a metal. Where both functionals give a crystal no moments and a gap of over 0.15 eV, and r²SCAN shows that the coarser mesh displaces its structure, that is corrected in the same way."}, "structure": {"cell": {"a": 4.827, "b": 5.749, "c": 5.118, "beta": 91.09}, "sites": [["In", "2e", 0, 0.1814, 0.25], ["Nb", "2f", 0.5, 0.6784, 0.25], ["O", "4g", 0.2402, 0.1192, 0.5986], ["O", "4g", 0.2855, 0.3969, 0.0614]], "relaxed_in": "r²SCAN0", "starting_structure": "a measured one from the Crystallography Open Database", "before_relaxation": {"space_group": "P2/c", "cell": {"a": 4.835, "b": 5.771, "c": 5.144, "beta": 91.13}, "sites": [["In", "2e", 0, 0.1825, 0.25], ["Nb", "2f", 0.5, 0.6779, 0.25], ["O", "4g", 0.24, 0.118, 0.599], ["O", "4g", 0.283, 0.398, 0.062]]}}, "values": {"volume_Å3_per_atom": 11.83, "density_g_per_cm3": 6.35, "formation_energy_eV_per_atom": -2.547, "band_gap_eV": 6.08, "least_direct_gap_eV": 6.2, "magnetic_order": "none"}, "measured": ["Measured at an unlisted temperature: a = 4.835 Å, b = 5.771 Å, c = 5.144 Å and β = 91.13° (Brixner and Chen, Materials Research Bulletin 15, 607, 1980; COD 1524100). The relaxed volume is 1.1% smaller. In the measured cell, the relaxed fractional coordinates put every atom within 0.02 Å of its measured place."], "notes_on_the_results": {"notes": ["Relaxed InNbO₄: space group P2/c, 12 atoms in the primitive cell, 11.83 Å³ per atom, 6.35 g/cm³", "Neighbours: In has 6 O (2 at 2.10, 2 at 2.14 and 2 at 2.23 Å) [InO₆ octahedron, angles 78 to 108°]. Nb has 6 O (2 at 1.87, 2 at 1.97 and 2 at 2.14 Å) [NbO₆ octahedron, uneven bonds, angles 74 to 103°]. O1 has 1 Nb at 1.87 Å and 2 In at 2.14 and 2.23 Å. O2 has 2 Nb at 1.97 and 2.14 Å and 1 In at 2.10 Å. The shortest Nb–Nb distance is 3.28 Å, In–In 3.30 Å and In–Nb 3.58 Å.", "Formation energy: −2.547 eV per atom, from tetragonal In (space group I4/mmm), bcc Nb (space group Im-3m) and O₂ molecules.", "Magnetism: no moments.", "r²SCAN had relaxed the crystal to 12.09 Å³ per atom.", "Band gap (r²SCAN0): 6.08 eV, indirect, from a point near k = (0.31, 0, −0.26) to a point near k = (0.17, 0, 0.49). The least direct gap is 6.20 eV, at the zone-boundary point k = (0, 0.5, 0). On this structure r²SCAN's gap is 3.89 eV, and its least direct gap is 4.01 eV. Here k is in the reciprocal axes of the conventional cell."]}, "run_times": {"this_calculation": ["r²SCAN single point, 4 runs (12 atoms): from 3 s (24 k-points) to 11 s (72 k-points, spin-polarised) on 4 vCPUs (AMD EPYC), summing to 30 s.", "r²SCAN relaxation (12 atoms, 72 k-points, 7 steps): 9 s on 4 vCPUs (Intel Xeon 6975P-C).", "r²SCAN0 relaxation (12 atoms, 24 k-points, 7 steps): 36 s on 16 vCPUs (AMD EPYC).", "r²SCAN single point with band energies (12 atoms, 72 k-points, bands at 149 k-points): 6 s on 16 vCPUs (Intel Xeon).", "r²SCAN single point with band energies, 2 runs (12 atoms, 72 k-points): 5 s (bands at 20 k-points) and 6 s (bands at 50 k-points) on 4 vCPUs (AMD EPYC).", "r²SCAN0 single point with band energies (12 atoms, 32 k-points, bands at 6 k-points): 16 s on 16 vCPUs (Intel Xeon).", "Together these used 19 vCPU-minutes."]}}